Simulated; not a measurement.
{"formula": "BaS", "space_group": "Pm-3m", "property": "orbital make-up of the electronic states", "method": {"name": "r²SCAN+rVV10, with Löwdin's projections of the states", "program": "our DFT code", "known_error": "In our tests on 61 crystals, our DFT code and VASP agreed within 0.05 eV on a centre and 1 point on a share nine times in ten, but another choice of orbitals often changes a share by 10 to 60% of itself, and typically moves a centre by 0.1 eV, or by 0.3 for an early metal's d and 0.7 for a metal's p."}, "notes": ["Our DFT code projects the states on free atoms' orbitals, made orthogonal by Löwdin's method, and our own script averages over energy, so counts and shares are approximate.", "A shell's centre is the mean energy of the middle 80% of its filled states, over all its element's atoms, and its marks are the means around their 10% and 90% points. Its count includes its share of the bonds, so a formally empty shell has one too.", "Energies are from the valence-band top, and states are counted down to −17 eV. A shell may have gaps between its marks, so its centre is a mean and needn't be a level. Weight in a distant band can pull a mark far out, and the centre too.", "The shares of the highest filled and the lowest empty state are means over any states that are degenerate with them. Those within 0.3 eV can differ, since a flatter band nearby can outweigh that state.", "The rest of the states lies in shells that aren't named, such as most elements' outer s, or in no orbital, as between the atoms. Most metals' empty p shells aren't projected on, so their neighbours' counts and shares take in part of that weight.", "The empty d shell of Ba is projected on for the shares, and not for the counts.", "The d shell of Ba is wide enough to take in part of the neighbours' states, so its weight in the filled states can be too high.", "These states are calculated without spin–orbit coupling, which would split Ba 5p.", "The remaining notes are on the crystal's structure and ground state.", "The gap in r²SCAN+rVV10 is typically 20 to 30% too narrow, by our tests."], "values": {"filled_shells": {"Ba 5p": {"electrons_per_atom": 6.0, "centre_eV": -12.48, "lower_mark_eV": -13.2, "upper_mark_eV": -11.5}, "S 3p": {"electrons_per_atom": 5.5, "centre_eV": -1.27, "lower_mark_eV": -2.3, "upper_mark_eV": -0.4}}, "shares_within_0.3_eV_of_the_valence_band_top_percent": {"S 3p": 91, "Ba 5d": 6, "the rest": 3}, "shares_within_0.3_eV_of_the_conduction_band_bottom_percent": {"Ba 5d": 96, "S 3p": 2, "the rest": 2}, "shares_of_the_highest_filled_state_percent": {"S 3p": 98, "the rest": 2}, "shares_of_the_lowest_empty_state_percent": {"Ba 5d": 98, "the rest": 2}}, "structure": {"cell": {"a": 3.811}, "sites": [["Ba", "1a", 0, 0, 0], ["S", "1b", 0.5, 0.5, 0.5]], "relaxed_in": "r²SCAN+rVV10", "starting_structure": "a calculated one from the Materials Cloud three-dimensional crystals database, as copied in the data set Massive Atomic Diversity"}, "ground_state": {"method": "r²SCAN+rVV10", "program": "our DFT code", "energy_above_hull_meV_per_atom": 158, "magnetic_order": "none"}, "notes_on_the_results": {"notes": ["The highest energy at which Ba 5p holds most of the states is −11.85 eV, and the next band begins 0.45 eV above that.", "The remaining notes are on the crystal's structure and ground state.", "The crystal lies 158 meV per atom above another structure of this formula, a measured one (COD 9008600) in space group Fm-3m."]}, "run_times": {"this_property": ["Our DFT code, r²SCAN+rVV10 single point with density of states, 2 runs (2 atoms, 7×7×7 k-mesh, 15×15×15 k-mesh for the density of states): 5 s each on 4 vCPUs (AMD EPYC).", "Of these, the runs added for the analysis of the shells (methods run: r²SCAN+rVV10) used 20 vCPU-seconds.", "Of these, the runs added for the analysis of the band edges (methods run: r²SCAN+rVV10) used 20 vCPU-seconds.", "A calculation may also rest on runs that weren't added for it."]}}